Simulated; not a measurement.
{"formula": "Y2Se3", "space_group": "Fddd", "property": "point defect", "of": {"defect": "Zr on Y's site", "site": ["Y", "16g", 0.125, 0.125, 0.0409]}, "method": {"name": "r²SCAN+rVV10 supercell at one k-point, searched from several starting structures in PBEsol, corrected for its size, and set against HSE06's band edges", "program": "VASP 6.6.1, with our DFT code for the band edges and the permittivity, and pydefect 0.10.1 for the correction"}, "notes": ["Charges from +1 to −1 were calculated, in a supercell of 60 atoms whose images lie 11.5 Å apart. There, at one mean-value k-point, away from Γ, VASP relaxed twelve defect structures with PBEsol, and then, with r²SCAN+rVV10, the best at each charge that the defect held. A relaxation stops, often at its first step in the second functional, once it is predicted to gain under 4 meV more in the first or 8 meV in the second, and that gain is counted. One that runs out of steps may have up to 50 meV left. The size correction (after Kumagai and Oba) uses a static permittivity of 14.3 to 15.1 by axis. Of two sites it is on the one that is lowest at a charge of +1, by 0.18 eV in PBEsol. Its other charges were started only there, and on another site its levels may differ.", "Where Zr has a partly filled d or f shell, its levels are less sure, since r²SCAN misplaces such a shell.", "Only the nearest neighbours are listed, so longer bonds may be left out.", "The remaining notes are on the crystal's structure and ground state.", "The gap in r²SCAN+rVV10 is typically 20 to 30% too narrow, by our tests."], "caution": "Some of these results are doubtful; see the notes after them.", "values": {"host_band_gap_eV": 2.07, "stable_charges": [1, 0], "further_charges_may_be_stable": true, "transition_levels": [{"charges": "+1/0", "above_valence_band_eV": null, "below_conduction_band_eV": null}], "formation_energy_with_fermi_level_at_valence_band_top_eV": {"+1": -1.34, "0": null, "-1": 2.75}, "formation_energy_with_fermi_level_in_mid_gap_eV": -0.3, "growth_for_these_energies": {"favours_the_defect": "most", "chemical_potentials_from_elements_at_0_K_eV": {"Zr": -1.89, "Y": -3.37}, "in_equilibrium_with": ["solid Zr₂Se₃ (structure by analogy)"]}, "unpaired_electrons": {"+1": 0, "0": 1}}, "structure": {"origin_choice": 2, "cell": {"a": 8.176, "b": 11.46, "c": 24.404}, "sites": [["Y", "16g", 0.125, 0.125, 0.0409], ["Y", "16g", 0.125, 0.125, 0.3779], ["Se", "16e", 0.368, 0.125, 0.125], ["Se", "32h", 0.1178, 0.3729, 0.2063]], "relaxed_in": "r²SCAN+rVV10", "starting_structure": "a calculated one from the Materials Project"}, "ground_state": {"method": "r²SCAN+rVV10", "program": "our DFT code", "energy_above_hull_meV_per_atom": 0, "magnetic_order": "none"}, "notes_on_the_results": {"notes": ["Aligned by the mean electrostatic potential, HSE06's valence-band top lies 0.26 eV below r²SCAN+rVV10's, and its conduction-band bottom 0.16 eV above r²SCAN+rVV10's, whose gap is 1.65 eV with the supercell's settings. Unless it is said below, a deep level stays put while those edges move, so its depth changes by that edge's shift.", "It isn't known whether the defect can turn negative.", "At a charge of +1, it has 6 Se at 2.71 to 2.75 Å, where Y had 6 Se at 2.85 Å. At a charge of 0 the defect has the localised electron. 54% of its orbital is on one Zr. The Zr's 6 bonds to Se, of 2.71 to 2.75 Å, lengthen by between 0.01 and 0.07 Å.", "The following capture's numbers are only for information, and aren't settled, since the energy of one of its two charges isn't. At a charge of 0 the defect can capture a hole from the valence-band top, which frees 1.78 eV. The atoms then move, by 1.9 amu^½ Å in mass-weighted distance, and give 0.29 eV to phonons, so the emission peaks at 1.49 eV. Of that relaxation, 0.14 eV is the correction for the cell's size, mostly for the ions' polarisation beyond it. The motion and its forces are only those within the cell. By the forces that set off that motion, the phonons' mean energy is 23 meV, and so the Huang–Rhys factor is 12. That makes the band 0.19 eV wide at half its height in the cold, and 0.30 eV at 300 K. The two states' parabolas cross 1.9 eV up, which is the classical barrier to capture without light. Any error in HSE06's gap passes into these energies.", "At a charge of 0 the electron is loosely trapped. In our tests such ones came out up to 1.1 eV deeper than in HSE06, so that charge's energy and levels aren't settled.", "These numbers aren't settled, and are only for information. With the Fermi level at the valence-band top, the formation energy came out at 0.44 eV at a charge of 0. A localised carrier's energy is from an orbital of the distorted cell without it, and moves with its band edge from r²SCAN to HSE06. Counted from the valence-band top, the runs put the level (+1/0) at 1.78 eV.", "With the Fermi level less than 1.34 eV above the valence-band top its energy is below zero, so it would form until it had pushed the Fermi level back."], "on_the_method": {"known_error": "Twenty donors' levels were 0.15 eV from measured ones on average, but the seven deeper than 0.1 eV were 0.4 off and the worst 1.4; formation energies were 0.5 eV off for Schottky and Frenkel pairs, nearly all in halides, and a like calculation of neutral oxygen vacancies was 0.8 eV off."}}, "run_times": {"this_property": ["Our DFT code, r²SCAN single point (20 atoms, 25 k-points): 19 s on 4 vCPUs (AMD EPYC).", "Our DFT code, r²SCAN single point (20 atoms, 96 k-points): 13 s on 16 vCPUs (AMD EPYC).", "Our DFT code, r²SCAN single point with band energies (20 atoms, 25 k-points, bands at 33 k-points): 14 s on 16 vCPUs (AMD EPYC).", "Our DFT code, r²SCAN single point with band energies (20 atoms, 25 k-points, bands at 8 k-points): 22 s on 4 vCPUs (AMD EPYC).", "Our DFT code, HSE06 single point with band energies (20 atoms, 25 k-points, bands at 1 k-point): 2.8 min on 32 vCPUs (AMD EPYC).", "Our DFT code, r²SCAN single point with band energies (20 atoms, 32 k-points, bands at 4 k-points): 20 s on 4 vCPUs (AMD EPYC).", "Our DFT code, r²SCAN DFPT Γ-point phonons, permittivity and Born charges with their ground state (20 atoms, 32 k-points, further k-points of its own for the field's response): 2.4 min on 16 vCPUs (AMD EPYC).", "pydefect, finite-size charge corrections, 19 runs: 2 to 4 s each on 4 vCPUs (AMD EPYC), summing to 47 s.", "Its runs, timed or not, include those on the perfect crystal, and any on an element, but not those behind its hull of competing phases."]}}